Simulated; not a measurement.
{"material": "ZrIr₂ on 3C-SiC(001)", "family": "contacts to silicon carbide", "design": {"semiconductor": "3C-SiC", "face": "(001)", "contact": "ZrIr2"}, "name": "ZrIr₂ on 3C-SiC(001)", "semiconductor": "3C-SiC", "semiconductor_face": "(001)", "contact": "ZrIr2", "contact_structure": "relaxed from COD 1522490", "contact_space_group": "Fd-3m", "spin": "none, so any magnetic order is left out", "terminating_element": null, "segregated_element": null, "method": "Periodic cells of alternating semiconductor and contact, each with two interfaces and its own orientation of the contact, which takes the strain. The learned potential PET-MAD chose each cell's endings and arrangement. Our DFT code then relaxed all but the semiconductor's middle in r²SCAN (PAW, 480 eV). A barrier joins r²SCAN's Fermi level to the bulk's HSE06 band edges through the electrostatic potential in that middle, with spin–orbit coupling in the valence edge. It and the interface energy are means of the cell's two interfaces. The interface energy is against the bulk semiconductor and the strained contact, whose strain energy is the learned potential's, at the chemical potentials given, which are in the middle of any range that is left free, and against the pure element for any added atoms. That with no reservoir has each cell at the potentials that favour it least, of those that the two crystals allow. A relaxation has settled once its forces are under 0.12 eV/Å and the next step promises under 0.03 eV, or once they are under 0.35 eV/Å and two steps have gained under 0.03 eV.", "check_against_measurements": {"summary": "This method failed its comparison with measurements on such contacts. Against 8 published barriers of cleanly laid or reacted contacts on bare 6H-SiC, it was 0.39 eV off (root mean square), and 0.18 eV too high on average. Seven more, on oxygen-covered 3C-SiC, were 0.71 eV too low. Over all 15, the difference between two contacts was 0.51 eV off, which is worse than the 0.41 eV of predicting none, and had the right sign in only 12 of 23 pairs that differ by 0.2 eV or more. Most compounds, and interface energies, are unchecked. The calculated gaps are 0.11 to 0.14 eV under the measured ones in Hara's thesis (Kyoto University). So these values are this method's, and aren't known to be a real contact's.", "properties": {}}, "notes": ["with one cell, the barrier is that of the arrangement found, and another search could give a different one", "every interface is clean and at 0 K; the search lets the outer 3 to 4 Å of each crystal mix, which for a reactive metal can take up most or all of the contact, as that may be only 11 Å thick", "the search is short and can miss the lowest arrangement, and the barriers have no image lowering or band bending", "the k-mesh is shifted to leave out the zone's centre, so states at a band's very edge aren't sampled; a negative barrier means that the Fermi level lies in the band, and its size is rough", "VASP supplied the band edges' small steps from the k-mesh to the true extrema, and the spin–orbit shift"], "electron_barrier_eV": 0.85, "hole_barrier_eV": 1.37, "hse06_band_gap_eV": 2.22, "interface_energy_J_per_m2": 1.08, "interface_energy_with_no_reservoir_J_per_m2": 1.63, "values_are": "means over the cells", "cells_without_a_result": 0, "barrier_standard_error_eV": 0.27, "barrier_standard_error_is": "from the 0.27 eV by which such a contact's cells usually scatter", "chemical_potentials_against_the_elements_eV": {"Si": -0.36, "C": -0.36, "Zr": -1.12, "Ir": -0.56}, "cells": [{"contact_face": "(100)", "contact_strains_percent": [-6.8, -6.8], "area_angstrom2": 47.4, "formula": "C45Ir26Si51Zr12", "electron_barrier_eV": 0.85, "hole_barrier_eV": 1.37, "interface_energy_J_per_m2": 1.08, "rough_electron_barriers_at_the_semiconductors_upper_and_lower_faces_from_the_field_in_its_middle_eV": [0.78, 0.93], "k_mesh": [4, 4, 1], "largest_force_eV_per_angstrom": 0.157, "relaxation_settled": true, "thickest_mixed_layer_angstrom": 0.1, "contact_atoms": 38, "contact_atoms_over_3.6_angstrom_from_the_semiconductors": 25, "structure_from_the_learned_potential": {"lattice_angstrom": [[3.079, 6.157, 0.0], [-6.157, 3.079, 0.0], [-0.162, -0.255, 35.28]], "species": ["Zr", "Zr", "Ir", "Ir", "Ir", "Zr", "Zr", "Ir", "Ir", "Ir", "Ir", "Si", "Si", "Si", "Si", "Si", "C", "C", "C", "C", "C", "Si", "Si", "Si", "Si", "Si", "C", "C", "C", "C", "C", "Si", "Si", "Si", "Si", "Si", "C", "C", "C", "C", "C", "Si", "Si", "Si", "Si", "Si", "C", "C", "C", "C", "C", "Si", "Si", "Si", "Si", "Si", "C", "C", "C", "C", "C", "Si", "Si", "Si", "Si", "Si", "C", "C", "C", "C", "C", "Si", "Si", "Si", "Si", "Si", "C", "C", "C", "C", "C", "Si", "Si", "Si", "Si", "Si", "C", "C", "C", "C", "C", "Si", "Si", "Si", "Si", "Si", "C", "C", "C", "C", "C", "Si", "Si", "Si", "Si", "Si", "Ir", "Ir", "Ir", "Ir", "Si", "Zr", "Zr", "Ir", "Ir", "Ir", "Zr", "Zr", "Ir", "Ir", "Ir", "Ir", "Zr", "Zr", "Ir", "Ir", "Ir", "Ir", "Zr", "Zr", "Ir", "Ir", "Ir", "Ir"], "cartesian_positions_angstrom": [[0.66, 4.548, -15.317], [-3.806, 2.785, -14.556], [-4.233, 5.563, -14.297], [1.136, 6.754, -13.971], [-1.479, 6.234, -14.003], [-0.992, 3.003, -13.174], [-3.343, 7.776, -12.782], [0.526, 1.065, -12.389], [-0.345, 7.884, -12.086], [0.081, 5.111, -12.094], [-2.948, 4.624, -12.174], [-1.517, 1.514, -10.534], [-1.476, 4.651, -10.339], [1.599, 4.625, -10.313], [-4.529, 4.571, -10.363], [-1.817, 7.722, -10.289], [-1.502, 3.052, -9.315], [1.545, 6.204, -9.274], [-4.619, 6.126, -9.267], [-1.566, 6.169, -9.22], [-4.631, 3.09, -9.206], [-3.056, 3.06, -8.195], [0.001, 3.066, -8.188], [0.001, 6.183, -8.185], [-3.094, 6.146, -8.152], [-0.015, 0.033, -8.153], [0.002, 4.622, -7.104], [-3.073, 4.601, -7.084], [-3.094, 7.705, -7.081], [-3.072, 1.544, -7.078], [-0.004, 1.555, -7.06], [-1.534, 4.619, -5.999], [-1.543, 7.7, -5.997], [1.531, 4.62, -5.994], [-4.614, 4.614, -5.989], [-1.541, 1.546, -5.981], [-4.619, 3.077, -4.897], [1.54, 3.08, -4.9], [1.537, 6.158, -4.896], [-1.539, 3.085, -4.896], [-1.539, 6.16, -4.904], [0.0, 6.157, -3.81], [-3.079, 3.079, -3.81], [-3.079, 6.157, -3.81], [0.0, 0.0, -3.81], [0.0, 3.079, -3.81], [-3.079, 1.539, -2.721], [-3.079, 4.618, -2.721], [-3.079, 7.696, -2.721], [0.0, 1.539, -2.721], [0.0, 4.618, -2.721], [1.539, 4.618, -1.633], [-1.539, 1.539, -1.633], [-1.539, 4.618, -1.633], [-1.539, 7.696, -1.633], [-4.618, 4.618, -1.633], [1.539, 6.157, -0.544], [-1.539, 3.079, -0.544], [-1.539, 6.157, -0.544], [-4.618, 3.079, -0.544], [1.539, 3.079, -0.544], [-3.079, 6.157, 0.544], [0.0, 0.0, 0.544], [0.0, 3.079, 0.544], [0.0, 6.157, 0.544], [-3.079, 3.079, 0.544], [-3.079, 7.696, 1.633], [0.0, 1.539, 1.633], [0.0, 4.618, 1.633], [-3.079, 1.539, 1.633], [-3.079, 4.618, 1.633], [-1.539, 4.618, 2.721], [-1.539, 7.696, 2.721], [-4.618, 4.618, 2.721], [1.539, 4.618, 2.721], [-1.539, 1.539, 2.721], [-1.539, 6.157, 3.81], [-4.618, 3.079, 3.81], [1.539, 3.079, 3.81], [1.539, 6.157, 3.81], [-1.539, 3.079, 3.81], [0.006, 3.072, 4.902], [0.002, 6.16, 4.905], [-3.082, 3.074, 4.904], [-3.084, 6.156, 4.903], [0.002, -0.002, 4.899], [0.018, 4.614, 5.985], [-3.107, 4.614, 5.987], [0.004, 1.528, 5.99], [-3.074, 7.701, 5.992], [-3.075, 1.541, 6.009], [-1.548, 4.608, 7.024], [-1.519, 1.522, 7.093], [1.561, 4.622, 7.097], [-1.546, 7.72, 7.096], [-4.643, 4.6, 7.115], [-1.518, 6.139, 8.097], [-1.552, 3.09, 8.1], [1.54, 3.068, 8.181], [1.57, 6.152, 8.213], [-4.662, 3.083, 8.255], [-3.003, 6.078, 9.191], [-0.07, 3.345, 9.232], [-0.02, 6.072, 9.244], [-3.054, 2.992, 9.259], [3.033, 6.106, 9.481], [-0.028, 7.61, 11.083], [-2.568, 4.372, 11.098], [-2.956, 7.311, 11.139], [-0.544, 2.078, 11.152], [-4.507, 5.62, 11.234], [0.476, 4.922, 11.702], [-4.996, 3.272, 12.296], [-1.302, 6.353, 13.062], [-3.733, 5.558, 13.442], [1.344, 6.932, 13.432], [-1.885, 3.456, 13.743], [-3.396, 7.961, 14.53], [-4.596, 3.673, 14.987], [-0.016, 5.021, 14.957], [1.186, 2.946, 15.719], [-0.592, 7.459, 15.323], [-2.428, 5.6, 16.311], [-1.02, 1.273, 16.156], [1.547, 5.104, 17.328], [-2.891, 3.099, 17.008], [-2.152, 8.35, 17.226], [-0.546, 3.775, 17.475], [-0.385, 6.629, 18.33], [-4.813, 4.776, 18.239], [-3.069, 6.718, 19.043], [-1.479, 1.937, 19.114], [2.953, 6.058, 19.714], [-2.313, 4.299, 19.443]]}, "structure_relaxed_in_r2scan": {"lattice_angstrom": [[3.079, 6.157, 0.0], [-6.157, 3.079, 0.0], [-0.015, -0.313, 35.315]], "species": ["Zr", "Zr", "Ir", "Ir", "Ir", "Zr", "Zr", "Ir", "Ir", "Ir", "Ir", "Si", "Si", "Si", "Si", "Si", "C", "C", "C", "C", "C", "Si", "Si", "Si", "Si", "Si", "C", "C", "C", "C", "C", "Si", "Si", "Si", "Si", "Si", "C", "C", "C", "C", "C", "Si", "Si", "Si", "Si", "Si", "C", "C", "C", "C", "C", "Si", "Si", "Si", "Si", "Si", "C", "C", "C", "C", "C", "Si", "Si", "Si", "Si", "Si", "C", "C", "C", "C", "C", "Si", "Si", "Si", "Si", "Si", "C", "C", "C", "C", "C", "Si", "Si", "Si", "Si", "Si", "C", "C", "C", "C", "C", "Si", "Si", "Si", "Si", "Si", "C", "C", "C", "C", "C", "Si", "Si", "Si", "Si", "Si", "Ir", "Ir", "Ir", "Ir", "Si", "Zr", "Zr", "Ir", "Ir", "Ir", "Zr", "Zr", "Ir", "Ir", "Ir", "Ir", "Zr", "Zr", "Ir", "Ir", "Ir", "Ir", "Zr", "Zr", "Ir", "Ir", "Ir", "Ir"], "cartesian_positions_angstrom": [[0.398, 4.538, -15.359], [-3.747, 2.95, -14.414], [-4.342, 5.582, -14.341], [1.037, 6.735, -14.086], [-1.659, 6.13, -13.941], [-1.033, 2.95, -13.089], [-3.352, 7.882, -12.83], [0.493, 1.126, -12.292], [-0.355, 7.719, -12.119], [0.077, 5.064, -12.139], [-2.938, 4.655, -12.19], [-1.54, 1.507, -10.501], [-1.482, 4.629, -10.337], [1.638, 4.623, -10.332], [-4.51, 4.578, -10.327], [-1.776, 7.742, -10.298], [-1.503, 3.05, -9.307], [1.542, 6.19, -9.269], [-4.604, 6.137, -9.262], [-1.565, 6.162, -9.237], [-4.627, 3.091, -9.194], [-3.054, 3.054, -8.177], [0.006, 3.065, -8.181], [0.002, 6.173, -8.185], [-3.083, 6.147, -8.147], [-0.012, 0.031, -8.145], [0.002, 4.62, -7.099], [-3.072, 4.603, -7.08], [-3.086, 7.703, -7.076], [-3.069, 1.533, -7.072], [-0.002, 1.552, -7.057], [-1.534, 4.616, -5.997], [-1.538, 7.698, -5.992], [1.534, 4.617, -5.994], [-4.612, 4.616, -5.985], [-1.538, 1.543, -5.976], [-4.62, 3.078, -4.897], [1.541, 3.08, -4.898], [1.538, 6.154, -4.897], [-1.539, 3.085, -4.894], [-1.538, 6.155, -4.903], [0.0, 6.157, -3.81], [-3.079, 3.079, -3.81], [-3.079, 6.157, -3.81], [0.0, 0.0, -3.81], [0.0, 3.079, -3.81], [-3.079, 1.539, -2.721], [-3.079, 4.618, -2.721], [-3.079, 7.696, -2.721], [0.0, 1.539, -2.721], [0.0, 4.618, -2.721], [1.539, 4.618, -1.633], [-1.539, 1.539, -1.633], [-1.539, 4.618, -1.633], [-1.539, 7.696, -1.633], [-4.618, 4.618, -1.633], [1.539, 6.157, -0.544], [-1.539, 3.079, -0.544], [-1.539, 6.157, -0.544], [-4.618, 3.079, -0.544], [1.539, 3.079, -0.544], [-3.079, 6.157, 0.544], [0.0, 0.0, 0.544], [0.0, 3.079, 0.544], [0.0, 6.157, 0.544], [-3.079, 3.079, 0.544], [-3.079, 7.696, 1.633], [0.0, 1.539, 1.633], [0.0, 4.618, 1.633], [-3.079, 1.539, 1.633], [-3.079, 4.618, 1.633], [-1.539, 4.618, 2.721], [-1.539, 7.696, 2.721], [-4.618, 4.618, 2.721], [1.539, 4.618, 2.721], [-1.539, 1.539, 2.721], [-1.539, 6.157, 3.81], [-4.618, 3.079, 3.81], [1.539, 3.079, 3.81], [1.539, 6.157, 3.81], [-1.539, 3.079, 3.81], [0.006, 3.078, 4.899], [0.0, 6.162, 4.902], [-3.082, 3.077, 4.901], [-3.084, 6.16, 4.898], [0.002, 0.001, 4.896], [0.017, 4.62, 5.983], [-3.109, 4.619, 5.979], [0.001, 1.532, 5.984], [-3.065, 7.703, 5.986], [-3.079, 1.542, 6.007], [-1.555, 4.616, 7.012], [-1.52, 1.527, 7.087], [1.567, 4.632, 7.078], [-1.546, 7.724, 7.101], [-4.643, 4.603, 7.105], [-1.522, 6.136, 8.103], [-1.555, 3.101, 8.092], [1.541, 3.08, 8.161], [1.566, 6.152, 8.202], [-4.656, 3.09, 8.264], [-3.021, 6.108, 9.179], [-0.056, 3.345, 9.204], [-0.011, 6.079, 9.246], [-3.045, 2.986, 9.266], [3.022, 6.14, 9.477], [-0.024, 7.602, 11.084], [-2.523, 4.306, 11.145], [-2.916, 7.279, 11.159], [-0.553, 2.052, 11.08], [-4.499, 5.601, 11.178], [0.455, 4.883, 11.712], [-4.993, 3.278, 12.269], [-1.273, 6.348, 13.052], [-3.722, 5.555, 13.393], [1.386, 6.924, 13.436], [-1.888, 3.4, 13.705], [-3.348, 7.922, 14.482], [-4.482, 3.637, 14.968], [0.04, 4.954, 14.91], [1.348, 2.914, 15.737], [-0.648, 7.351, 15.38], [-2.351, 5.545, 16.382], [-1.011, 1.175, 16.142], [1.46, 5.169, 17.604], [-2.878, 2.98, 17.01], [-2.264, 8.431, 17.166], [-0.47, 3.623, 17.372], [-0.454, 6.72, 18.437], [-4.765, 4.77, 18.257], [-3.072, 6.873, 19.217], [-1.501, 1.924, 19.165], [3.184, 6.175, 19.891], [-2.259, 4.415, 19.236]]}}], "notes_on_the_results": {"notes": ["the search could add or remove atoms at the chemical potentials given, as if from a reservoir, and the interface energy includes what that gained; had the two crystals been their only source, with pure elements left over, the same cells would give 1.63 J/m², or less if those elements reacted in turn"]}, "run_times": ["structure search with the learned potential PET-MAD (134 atoms): 683 s on 16 vCPUs (AMD EPYC).", "r²SCAN relaxation in our DFT code (134 atoms): 226 s on 16 vCPUs (Intel Xeon).", "r²SCAN single point in our DFT code (134 atoms): 415 s on 16 vCPUs (Intel Xeon)."]}